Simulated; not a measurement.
{"formula": "Y4ZrIr5", "space_group": "P4/mmm", "property": "relaxed structure and formation energy", "method": {"name": "r²SCAN", "program": "our DFT code", "known_error": "On alloys and other crystals with few anions or none in our tests, it missed measured formation enthalpies by 0.05 eV per atom and volumes by 1.5% on average. Its competing phases and elements may have used any of our builds. Put on one zero, their energies agreed within 0.13 meV per atom in nine of ten, but about one magnetic run in fifty ended in another state."}, "notes": ["A learned potential took the relaxation's first steps, and DFT finished it. No distortion of lower symmetry was looked for, except any that an order of spins or orbitals brings, so the crystal may be unstable against one.", "The values with spin–orbit coupling rest on a further run, with no atom moved. All the others leave it out. In our tests on six compounds, our DFT code and VASP differed by 0.01 eV per atom on average in the coupling's effect on the formation energy.", "The hull is built from a list of measured and predicted phases of these elements, in the same method. Most of those were relaxed by a learned potential and then loosely by DFT, which in a few left the potential's cell as it was.", "In our tests the cohesive energies of 22 transition metals missed by 0.4 eV per atom on average, and a compound carries its elements' errors in proportion.", "The states at the Fermi level are averaged over about 0.1 eV.", "A label such as Y1 counts that element's sites, in the structure's order.", "The formation energy is relative to hcp Y (ferromagnetic in r²SCAN, unlike the real metal; the moments lower that metal by about 40 meV per Y atom), ω-Zr (lower in r²SCAN than its usual form) and fcc Ir.", "Our list of phases has no other structure of this formula, so none was compared."], "structure": {"cell": {"a": 3.327, "c": 17.658}, "sites": [["Y", "2g", 0, 0, 0.1973], ["Y", "2g", 0, 0, 0.3991], ["Zr", "1a", 0, 0, 0], ["Ir", "1d", 0.5, 0.5, 0.5], ["Ir", "2h", 0.5, 0.5, 0.0873], ["Ir", "2h", 0.5, 0.5, 0.2961]], "relaxed_in": "r²SCAN", "before_relaxation": {"source": "a calculated one from the Alexandria database", "space_group": "P4/mmm", "cell": {"a": 3.358, "c": 17.625}, "sites": [["Y", "2g", 0, 0, 0.1958], ["Y", "2g", 0, 0, 0.3984], ["Zr", "1a", 0, 0, 0], ["Ir", "1d", 0.5, 0.5, 0.5], ["Ir", "2h", 0.5, 0.5, 0.0877], ["Ir", "2h", 0.5, 0.5, 0.2956]]}}, "values": {"formation_energy_eV_per_atom": -0.879, "energy_above_hull_meV_per_atom": 19, "cohesive_energy_eV_per_atom": 6.66, "band_gap_eV": 0.0, "states_at_fermi_level_per_eV_per_atom": 0.37, "unenhanced_sommerfeld_coefficient_mJ_per_K2_per_mol_of_atoms": 0.88, "density_g_per_cm3": 11.96, "volume_Å3_per_atom": 19.54, "magnetic_order": "none", "formation_energy_with_spin_orbit_eV_per_atom": -0.857, "band_gap_with_spin_orbit_eV": 0.0, "states_at_fermi_level_with_spin_orbit_per_eV_per_atom": 0.4, "dimensions_of_bonding": 3, "is_polar": false, "nearest_neighbours_Å": {"Zr–Ir": 2.81, "Y–Ir": 2.93}, "neighbours": {"Y1": "8 Ir (4 at 2.93 and 4 at 3.05 Å), 5 Y (4 at 3.33 and 1 at 3.56 Å) and 1 Zr at 3.48 Å", "Y2": "8 Ir (4 at 2.95 and 4 at 2.97 Å) and 6 Y (4 at 3.33 and 2 at 3.56 Å)", "Zr": "8 Ir at 2.81 Å, 4 Zr at 3.33 Å and 2 Y at 3.48 Å", "Ir1": "8 Y at 2.95 Å and 4 Ir at 3.33 Å", "Ir2": "4 Zr at 2.81 Å, 4 Y at 3.05 Å and 5 Ir (1 at 3.08 and 4 at 3.33 Å)", "Ir3": "8 Y (4 at 2.93 and 4 at 2.97 Å) and 4 Ir at 3.33 Å"}, "lowest_mixture_of_other_formulas": [{"formula": "Y2ZrIr3", "space_group": "P6_3/mmc", "share_of_atoms": 0.6, "formation_energy_eV_per_atom": -0.922, "structure_is_by_analogy": true}, {"formula": "Y4Ir3", "space_group": "R-3m", "share_of_atoms": 0.28, "formation_energy_eV_per_atom": -0.859, "structure_is_from": "Alexandria"}, {"formula": "YIr2", "space_group": "Fd-3m", "share_of_atoms": 0.12, "formation_energy_eV_per_atom": -0.872, "structure_is_from": "the Materials Project"}], "energy_above_that_mixture_meV_per_atom": 19}, "notes_on_the_results": {"notes": ["The relaxed crystal is itself among the listed phases, one from Alexandria.", "No lower state came from starting with parallel or opposed spins. The first, coarse run had moments, which died in the relaxation."]}, "run_times": {"relaxation_and_ground_state": ["The learned potential PET-MAD, first guess at the structure, which DFT may not use (10 atoms): 16 s on 4 vCPUs (AMD EPYC).", "Our DFT code, r²SCAN single point, 11 runs: from 9 s (10 atoms, 200 k-points, light settings) to 37 s (20 atoms, 81 k-points, spin-polarised, light settings) on 4 vCPUs (AMD EPYC), summing to 3.5 min.", "Our DFT code, r²SCAN single point, 3 runs (20 atoms, spin-polarised, light settings): from 15 s (98 k-points) to 29 s (128 k-points) on 16 vCPUs (AMD EPYC), summing to 63 s.", "Our DFT code, r²SCAN relaxation, 2 runs (10 atoms, 256 k-points, spin-polarised, 5 steps): 29 to 30 s each on 16 vCPUs (AMD EPYC).", "Our DFT code, r²SCAN single point with band energies (10 atoms, 288 k-points, bands at 141 k-points): 9 s on 16 vCPUs (AMD EPYC).", "Our DFT code, r²SCAN single point with density of states (10 atoms, 98 k-points, 784-point k-mesh for the density of states): 22 s on 4 vCPUs (AMD EPYC).", "Our DFT code, r²SCAN+SOC single point with density of states (10 atoms, 98 k-points, 784-point k-mesh for the density of states): 22 s on 16 vCPUs (AMD EPYC).", "Together these used 57 vCPU-minutes."]}}